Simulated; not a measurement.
{"step": "Al(CH3)3* + MoI4* → Al(CH3)3I* + MoI3*", "face": "Mo(110)", "about": "Part of a network of reactions for the thermal atomic layer deposition of Mo on itself. The slab was cut from the crystal at rev-vdW-DF2's lattice (a = 3.149 Å), and is 6.7 Å thick, with its lowest 50% of atoms held. In rev-vdW-DF2's tests of this slab with Cl, CO and an adatom, a finer k-mesh than the energies' moved an energy of adsorption by up to 0.03 eV (1.5%), a wider cell (where the site was the same) by 0.02 eV (0.8%), and more held layers by 0.02 eV (0.9%), where the percentages are of those energies' mean size. ", "method": "Plane-wave PAW DFT in our DFT code. rev-vdW-DF2 made the structures and vibrations, from starts that learned potentials proposed, and r²SCAN+rVV10, optB88-vdW and RPBE are single points on those structures. optB88-vdW is close kin to rev-vdW-DF2, so their agreement shows little, and RPBE has no dispersion, so it binds large fragments too weakly. A star marks what is adsorbed. Each fragment is alone in its cell on a clean face, where a film that grows is crowded and rough. Energies are electronic, with no zero-point energy unless they say so. The slab is Mo64, with its lowest 32 atoms held, in a cell of 1.12 nm² by 25 Å, with a dipole correction. Its k-mesh is 2×2 shifted for structures and 3×3 for energies, which are extrapolated from a Gaussian smearing of 0.2 eV. Each energy had a search for lower electronic states. rev-vdW-DF2's also tested for a magnet, and the other methods have spin only where it found one. Wavenumbers are with the slab held still, so by the reduced mass the stretch of a bond to one of its atoms is too low, by up to about half where that atom is much the lighter. Reactants and products are each at their lowest found, and apart, from runs that aren't among those timed here. For a metal complex that any cycle doses, a whole silane, H2, O2, O3 and N2O, that is only among the forms in which it lands from the gas. Atoms count as bonded within 1.22 times the sum of their covalent radii plus 0.1 Å, and hollows of different stacking aren't told apart.", "search": "The learned potential PET-MAD began 36 scans and 80 guesses with the bonds half made, and refined the lowest, which it also tried at 24 other places. Another learned potential climbed from 32 copies of the lowest tops. DFT tried 2 of the lowest paths, and a lower one may exist. Moves between sites and conformers are taken to be faster than the step. One calculator jumped between all these structures, which is the likely cause of any warning on its trajectory's energy.", "known_errors": ["Against 15 barriers of small molecules on Ru, Rh, Ir and NiAl, derived from measurements (three are those of functionals that match molecular beams, one of them RPBE), the mean absolute error was 0.41 eV (46% of the mean size) in rev-vdW-DF2, 0.50 (55%) in r²SCAN+rVV10, 0.35 (39%) in optB88-vdW and 0.16 (18%) in RPBE. On average rev-vdW-DF2 put the 7 from the gas 0.56 eV (77%) too low, the 5 splittings on the surface 0.29 eV (31%) too low and the 3 recombinations 0.28 eV (22%) too high. In rev-vdW-DF2, 29 differences between them of over 0.2 eV (0.87 on average) were 58% off, and 86% had the right sign. So rev-vdW-DF2 missed our pass mark (0.2 eV and 25%, with differences under 50% off and 85% right in sign). RPBE met it. Trends between faces are barely tested. No measured case had a halogen, a precursor or a large ligand, or was on Mo or a silicide.", "In all 26 whole reactions that were checked against tabulated enthalpies (of metal halides, carbonyls and RuO₄), all four methods put the way from the gaseous precursor to the film too far uphill, by a mean 1.6 to 1.9 eV a molecule (47% to 57% of the mean size). Their spread doesn't show this error, and how it's shared among the steps is unknown.", "A random 162 steps were searched again on PET-MAD alone, about three times as hard and from another seed. In rev-vdW-DF2 its top was over 0.1 eV lower (about 14% of a typical barrier) in 24, and that much higher in 11. Only 10 of the lower ones were converged saddles that lead to the products, and those were at most 0.5 eV lower.", "As a test of the program alone, VASP made r²SCAN+rVV10 single points on the same structures for 1099 steps of smaller fragments without spin. Its barriers differed from our DFT code's by a mean 0.004 eV (0.6% of their mean size), and by at most 0.03."], "outcome": "On the lowest proposed path DFT couldn't converge this step's saddle, so the barrier is only an estimate, which may be too high or too low. The top is no stationary point: DFT relaxed it with its reacting coordinates held where PET-MAD's path was highest, and with springs on any other bond within the adsorbate that was about to part. ", "in_rev-vdW-DF2": {"apart": {"Al(CH3)3*": "Al to 3 Mo; C to 1 Mo (×3)", "Al(CH3)3I*": "I to 3 Mo", "MoI3*": "Mo to 4 Mo; I to 3 Mo (×3)"}, "at_the_top": {"bonds_to_the_slab_Å": {"Al1–Mo(s)": [2.62, 2.84, 2.86], "C2–Mo(s)": [2.32, 2.55], "H4–Mo(s)": [2.04], "C10–Mo(s)": [2.54], "Mo14–Mo(s)": [2.4, 2.61, 2.68, 3.23], "I15–Mo(s)": [2.83, 2.94, 3.08], "I16–Mo(s)": [2.91, 2.93, 3.02], "I17–Mo(s)": [2.81, 2.89, 3.05, 3.36], "I18–Mo(s)": [2.88, 3.17, 3.4]}, "own_bonds_Å": {"Al1–C2": 2.42, "C2–H4": 1.16, "Al1–C6": 1.98, "Al1–C10": 2.04, "Mo14–I15": 3.06, "Mo14–I16": 2.94, "Mo14–I18": 2.85}, "bader_charge_e": -1.64, "bader_charges_e": {"Al1": 1.76, "C2": -0.53, "C6": -0.69, "C10": -0.74, "Mo14": 0.26, "I15": -0.4, "I16": -0.4, "I17": -0.41, "I18": -0.4}, "work_function_eV": {"clean": 4.84, "with_it": 4.04}, "d_band_centre_of_the_bonded_atoms_when_clean_eV": -0.21, "largest_move_of_a_slab_atom_Å": 0.16, "wavenumbers_cm-1": "38i 15 40 54 57 68 72 77 85 88 94 105 106 110 121 132 155 161 165 175 177 202 204 237 260 305 339 375 493 514 595 612 636 639 671 764 1167 1182 1274 1312 1331 1369 1397 1401 1426 2349 2775 2806 2913 2925 2934 2985 2999 3012", "structure_Å": "Al1 0.00 0.00 2.31; C2 -1.59 1.80 2.07; H3 -2.40 1.28 2.61; H4 -2.03 2.87 2.04; H5 -0.80 2.02 2.82; C6 -0.62 -0.74 4.03; H7 0.24 -1.08 4.63; H8 -1.27 -1.61 3.87; H9 -1.18 -0.01 4.64; C10 1.81 0.86 2.70; H11 2.34 0.06 3.24; H12 2.60 1.42 2.16; H13 1.44 1.59 3.44; Mo14 4.85 -3.09 1.93; I15 5.43 -0.14 2.45; I16 7.72 -3.36 2.47; I17 1.46 -3.01 2.37; I18 4.69 -5.84 2.65; Mo(s) 1.68 0.79 0.16; Mo(s) -1.07 0.79 0.05; Mo(s) -0.15 -1.78 0.08; Mo(s) -2.00 3.29 0.04; Mo(s) 3.51 -4.39 0.10; Mo(s) 2.61 -1.79 0.01; Mo(s) 6.26 -4.37 0.03; Mo(s) 5.33 -1.75 -0.01; Mo(s) 4.36 0.85 0.02; Mo(s) 7.08 0.72 -0.01; Mo(s) 8.97 -4.40 0.06; Mo(s) 8.09 -1.81 0.02; Mo(s) 0.77 -4.40 0.03; Mo(s) 4.43 -6.92 0.00"}}, "notes": ["MoI4* has no energy, as it relaxed to MoI2* + 2 I*."], "doubts": ["Some of these results are doubtful; see the notes after them."], "notes_on_the_results": {"doubts": ["Al(CH3)3I* has a pose 1.26 eV lower in rev-vdW-DF2 that counts as broken, though its Al–C distance is only 2.77 Å, so its energy depends on where a bond is taken to end.", "MoI3* is 0.79 eV higher in rev-vdW-DF2 in the lowest pose found with no bond past the usual limit.", "The minimum just after the top lies 0.71 eV below the products apart, so the way back from there is that much higher."]}, "run_times": ["a search for a fragment's poses with the learned potential PET-MAD (77 atoms): 574 s on 16 vCPUs (AMD EPYC).", "a search for a step's saddles with the learned potential PET-MAD (82 atoms): 1,805 s on 16 vCPUs (AMD EPYC).", "rev-vdW-DF2 search for a saddle and its ends in our DFT code, with the learned potential PET-MAD choosing the steps, 2 runs (82 atoms): 862 to 8,032 s each on 16 vCPUs (AMD EPYC, Intel Xeon).", "rev-vdW-DF2 relaxation of a slab in our DFT code (64 atoms): 29 s on 16 vCPUs (AMD EPYC).", "rev-vdW-DF2 single point on a slab in our DFT code, with a search for lower electronic states, 3 runs (64 to 82 atoms): 20 to 1,298 s each on 16 vCPUs (AMD EPYC, Intel Xeon).", "r²SCAN+rVV10 single point on a slab in our DFT code, with a search for lower electronic states, 2 runs (64 to 82 atoms): 166 to 231 s each on 16 vCPUs (AMD EPYC).", "optB88-vdW single point on a slab in our DFT code, with a search for lower electronic states, 2 runs (64 to 82 atoms): 41 to 196 s each on 16 vCPUs (AMD EPYC, Intel Xeon).", "RPBE single point on a slab in our DFT code, with a search for lower electronic states, 2 runs (64 to 82 atoms): 45 to 185 s each on 16 vCPUs (AMD EPYC, Intel Xeon).", "searches for saddles and their ends with a learned potential, and not DFT (82 atoms): 32 s on one shared H100.", "rev-vdW-DF2 force constants of an adsorbate by finite differences in our DFT code, 3 runs (82 atoms): 460 to 885 s each on 16 vCPUs (AMD EPYC, Intel Xeon)."]}